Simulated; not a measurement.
{"formula": "BaZr2Se4", "space_group": "Cmcm", "property": "plasma frequency and Fermi velocity", "method": {"name": "r²SCAN+rVV10", "program": "The DFT code and BoltzTraP2 26.3.1", "known_error": "In our tests on 28 metals, its plasma frequencies missed the measured ones by 13% in the median and were mostly too high, most of all in the magnets Fe and FeSn, at 1.7 and 2.6 times the measured."}, "notes": ["BoltzTraP2 interpolated the bands from 303 irreducible k-points. The sums over the Fermi surface are at 300 K, without spin–orbit coupling. The plasma frequency is Drude's, unscreened. All electrons are taken to have one mean free path λ, which isn't calculated. Correlations that make electrons heavier are left out."], "values": {"plasma_frequency_eV": 1.6, "rms_fermi_velocity_1e5_m_per_s": 2.6, "resistivity_times_mean_free_path_1e-16_ohm_m2": 56.5, "lowest_plasma_frequency_eV": 0.94, "highest_plasma_frequency_eV": 2.12, "resistivity_times_mean_free_path_along_best_axis_1e-16_ohm_m2": 36.5, "resistivity_times_mean_free_path_along_worst_axis_1e-16_ohm_m2": 117}, "structure": {"cell": {"a": 4.1, "b": 12.87, "c": 13.507}, "sites": [["Ba", "4c", 0, 0.117, 0.25], ["Zr", "8f", 0, 0.379, 0.0588], ["Se", "4a", 0, 0, 0], ["Se", "4c", 0, 0.4258, 0.25], ["Se", "8f", 0, 0.2626, 0.6076]], "relaxed_in": "r²SCAN+rVV10", "starting_structure": "a calculated one from the Alexandria database"}, "ground_state": {"method": "r²SCAN+rVV10", "program": "dft", "energy_above_hull_meV_per_atom": 87, "magnetic_order": "none"}, "notes_on_the_results": {"notes": ["The plasma frequency is 2.12 eV along a, 1.53 along c and 0.94 along b, with a root mean square of 1.60. On their own k-mesh, these sums have 0.37 states per eV and atom at the Fermi level.", "The resistivity times λ is 36.5 × 10⁻¹⁶ Ω m² along a, 58.4 along c and 117 along b, with a harmonic mean of 56.5."]}, "run_times": {"this_property": ["r²SCAN+rVV10 single point with band energies, 5 runs (14 atoms, 180 k-points): from 22 s (bands at 54 k-points) to 62 s (bands at 320 k-points) on 16 vCPUs (Intel Xeon), summing to 3.7 min.", "BoltzTraP2, band interpolation and Boltzmann transport, 3 runs (14 atoms, 6 bands): from 2 s (54 irreducible k-points) to 4 s (303 irreducible k-points) on 4 vCPUs (Intel Xeon), summing to 10 s.", "Together these used 59 vCPU-minutes."]}}